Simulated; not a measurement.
{"formula": "Nb3B4", "space_group": "Immm", "property": "surface energy and work function", "of": {"face": "(0 1 1)", "termination": "half a plane of Nb, with Nb at 0.59 Å and B at 1.18 Å beneath it as cut"}, "method": {"name": "r²SCAN on a slab", "program": "dft", "known_error": "In our r²SCAN tests, work functions were 0.2 eV too low on average and up to 0.7 (37 faces of 16 crystals), and five elements' mean surface energies within 21% of measurement; compounds' are untested."}, "notes": ["The surface stress is rough: in our test on one face of a metal, it went from 0.8 to 1.9 N/m with the mesh and the thickness.", "The cut leaves half of one plane on each side, and a face that ends in a whole plane can have very different values.", "The cut breaks 52.7 Nb–B (2.37 to 2.49 Å) and 30.8 Nb–Nb (2.93 to 3.30 Å) bonds per nm², for the two new faces together.", "The slab is bare and stoichiometric. A learned potential (PET-OMat) chose its cut and starting positions, from which r²SCAN relaxed it. A reconstruction may have been missed, and no other thickness was tried."], "structure": {"cell": {"a": 3.145, "b": 3.304, "c": 14.088}, "sites": [["Nb", "2a", 0, 0, 0], ["Nb", "4j", 0.5, 0, 0.185], ["B", "4i", 0, 0, 0.4359], ["B", "4j", 0.5, 0, 0.3675]], "relaxed_in": "r²SCAN", "starting_structure": "a calculated one from the Materials Project", "slab": {"atoms": 56, "thickness_A": 12.9, "surface_cell": {"a": 3.14, "b": 14.47, "gamma": 90.0}}}, "values": {"surface_energy_J_per_m2": 3.86, "work_function_eV": 3.74, "tensile_surface_stress_averaged_over_directions_N_per_m": 3.5, "outer_atoms_move_out_from_slab_middle_A": {"Nb": -0.21}}, "measured": ["Measured on Nb3B4 (Immm): work function 3.89 eV (298 K)."], "ground_state": {"method": "r²SCAN", "program": "dft", "energy_above_hull_meV_per_atom": 0, "magnetic_order": "none"}, "notes_on_the_results": {"notes": ["Another cut of this face gives 3.7 J/m², as the mean of its two sides.", "Another cut of this face gives 3.75 J/m², as the mean of its two sides."]}, "run_times": {"this_property": ["The learned potential PET-OMat, first guess at the structure, which DFT may not use (7 atoms): 9 s on 4 vCPUs (Intel Xeon).", "The learned potential PET-OMat, screening and relaxations of candidate slabs, 3 runs (at most 112 atoms): from 42 s (1 face) to 2.0 min (14 faces) on 16 vCPUs (AMD EPYC), summing to 3.7 min.", "r²SCAN relaxation in a fixed cell, 5 runs (cell with vacuum): from 41 s (14 atoms, 132 k-points, 5 steps) to 7.7 min (56 atoms, 36 k-points, 7 steps) on 16 vCPUs (AMD EPYC), summing to 20 min.", "r²SCAN single point, 9 runs: from 12 s (14 atoms, 306 k-points, cell with vacuum) to 3.9 min (56 atoms, 72 k-points, cell with vacuum) on 16 vCPUs, summing to 9.0 min.", "Together these used 8.8 vCPU-hours.", "These runs were for 5 cuts of its faces together."]}}